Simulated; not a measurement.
{"formula": "Rb2CeCl4F2", "space_group": "C2/m", "property": "electric field gradients and quadrupole couplings", "method": {"name": "r²SCAN+rVV10", "program": "dft", "known_error": "In our tests on 74 crystals, 83 quadrupole couplings of various elements lay typically 10% from the measured ones, and within 25% four times in five, though small ones can be far off."}, "notes": ["The gradients are for atoms at rest. Vzz is the tensor's principal value of largest size. A coupling is the size of eQVzz/h, for the isotope's tabulated quadrupole moment Q (Stone, IAEA, INDC(NDS)-0833, 2021).", "Spin–orbit coupling is left out, which can move the gradients at and beside Ce. In our tests it moved some heavy elements' by next to nothing, and Bi's in Bi₂Se₃ by over half.", "The remaining notes are on the crystal's structure and ground state.", "The gap of a halide in r²SCAN+rVV10 is typically 25 to 35% too narrow, by our tests."], "caution": "Some of these results are doubtful; see the notes after them.", "structure": {"cell": {"a": 11.466, "b": 7.486, "c": 5.593, "beta": 100.19}, "sites": [["Rb", "4i", 0.3352, 0, 0.6823], ["Ce", "2a", 0, 0, 0], ["Cl", "8j", 0.1053, 0.2587, 0.7904], ["F", "4i", 0.1437, 0, 0.2879]], "relaxed_in": "r²SCAN+rVV10", "starting_structure": "a calculated one from the Alexandria database"}, "values": {"sites": {"Rb": {"Vzz_1e21_V_per_m2": 2.36, "asymmetry": 0.92, "isotope": "87Rb", "quadrupole_coupling_size_MHz": 7.62, "highest_NQR_line_MHz": 4.31}, "Ce": {"Vzz_1e21_V_per_m2": -19.7, "asymmetry": 0.23}, "Cl": {"Vzz_1e21_V_per_m2": 3.71, "asymmetry": 0.83, "Vzz_axis": "towards a neighbouring Ce", "isotope": "35Cl", "quadrupole_coupling_size_MHz": 7.34, "highest_NQR_line_MHz": 4.07}, "F": {"Vzz_1e21_V_per_m2": 2.62, "asymmetry": 0.41}}}, "ground_state": {"method": "r²SCAN+rVV10", "program": "dft", "energy_above_hull_meV_per_atom": 21, "magnetic_order": "none"}, "notes_on_the_results": {"notes": ["By Löwdin's projections, Cl's p orbital along the axis of Vzz holds 1.77 electrons, and the two across it 1.88 each on average. These counts move charge from anions to cations, so they compare only between sites with like neighbours, and to about 0.03 electron. In our tests an imbalance of under 0.2 electron followed the gradient poorly.", "Where the asymmetry is near 1, Vzz's sign and axis say little."]}, "run_times": {"this_property": ["r²SCAN+rVV10 single point with electric field gradients (9 atoms, 192 k-points): 18 s on 16 vCPUs (Intel Xeon).", "r²SCAN+rVV10 single point (9 atoms, 192 k-points): 23 s on 16 vCPUs (Intel Xeon).", "Together these used 11 vCPU-minutes."]}}